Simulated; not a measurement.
{"formula": "CsPb2VBr8", "space_group": "P-1", "property": "refractive index and optical absorption", "method": {"name": "r²SCAN+U+rVV10 by independent particles, moved to HSE06's gap, without excitons, local fields, phonons or spin–orbit coupling", "program": "dft", "known_error": "We have no test on magnets, and in our tests on 54 other crystals with direct gaps over 1.2 eV, it missed the refractive index measured below the gap by 3% on average."}, "notes": ["In a magnet one shift for all transitions is crude, and those within an ion's own shell, which colour many such crystals, are missing. If p, d or f levels of Pb form a band edge, spin–orbit coupling mixes them, which can brighten a weak or forbidden transition, though not one that parity forbids, and can shrink the spread between polarisations.", "HSE06 can hold up moments and open a false gap in a compound that is really a metal, as many with one d electron or a mixed valence are.", "The onsets share the error of HSE06's gap. In our tests on 44 magnetic insulators of 3d metals, HSE06 missed the measured gap, mostly an edge of absorption, by 0.7 eV on average, and was usually too wide.", "The remaining notes are on the crystal's structure and ground state.", "In our tests on five chlorides and bromides, the gap in r²SCAN with a U was up to 1.5 eV too narrow.", "r²SCAN+U+rVV10 can choose the wrong magnetic order, or give one to a crystal that really has none."], "caution": "The crystal's structure or ground state is in some doubt; see the notes after the results.", "values": {"refractive_index_at_long_wavelengths": 2.05, "electronic_permittivity": 4.19, "refractive_index_at_589_nm": 2.14, "refractive_index_at_589_nm_by_polarisation": {"nearly perpendicular to the ac plane": 2.09, "at 11° from c": 2.13, "nearly perpendicular to the bc plane": 2.2}, "birefringence_at_long_wavelengths": 0.068, "birefringence_at_589_nm": 0.111, "abbe_number": null, "onset_of_direct_absorption_at_1_per_μm_eV": 2.66, "onset_above_band_gap_eV": 0.19, "onset_of_direct_absorption_at_10_per_μm_eV": 4.46, "direct_absorption_at_589_nm_per_μm": 0, "efficiency_of_an_ideal_solar_cell_0.5_μm_thick_by_direct_absorption_percent": 9.0}, "structure": {"cell": {"a": 7.072, "b": 6.951, "c": 8.53, "alpha": 71.8, "beta": 91.42, "gamma": 92.22}, "sites": [["Cs", "1a", 0, 0, 0], ["Pb", "2i", 0.4537, 0.4789, 0.2621], ["V", "1g", 0, 0.5, 0.5], ["Br", "2i", 0.0376, 0.4334, 0.219], ["Br", "2i", 0.2541, 0.7783, 0.4187], ["Br", "2i", 0.2462, 0.2391, 0.6215], ["Br", "2i", 0.4769, 0.7835, 0.9409]], "relaxed_in": "r²SCAN+U+rVV10 (U = 1 eV on V)", "starting_structure": "a calculated one from the Alexandria database"}, "ground_state": {"method": "r²SCAN+U+rVV10", "program": "dft", "energy_above_hull_meV_per_atom": 26, "magnetic_order": "antiferromagnetic", "kind_of_order_is_decided_in_this_method": false}, "notes_on_the_results": {"notes": ["Every transition is moved up by 1.07 eV, which makes the least direct gap 2.53 eV, as in HSE06. The band gap in HSE06 is 2.47 eV, and without phonons nothing is absorbed between the two.", "The transition across r²SCAN+U+rVV10's least direct gap is forbidden or nearly so: its Kane energy 2|p|²/m is under 0.01 eV. The first transition at that point whose mean Kane energy is 1 eV or more lies 3.01 eV higher.", "Some polarisation reaches 1 per μm at 2.65 eV, and at 3.11 eV all of them do, a spread of 0.46 eV. The first polarisation lies at 39° from a and the last at 48° from c, 75° apart.", "Up to 10 eV, the mean ε₂, smoothed by 0.1 eV, has peaks of 0.67 at 3.2 eV and 7.8 at 6.4 eV.", "The mean index rises by 0.1103 from 656 to 486 nm, for an Abbe number of 10.3, which doesn't count, since the crystal absorbs at or near those wavelengths.", "Sunlight (AM1.5G) offers 6.5 mA/cm² above the band gap of 2.47 eV, of which a film 500 nm thick on a mirror, with no reflection at its front, absorbs 4.5 by direct transitions. With only the radiative loss of a perfect absorber with that gap, a film's efficiency would be 9.0%.", "The remaining notes are on the crystal's structure and ground state.", "The magnetic order is undecided, since the lowest states are too close to rank with confidence.", "The gap depends on the order: in r²SCAN+U+rVV10 and on the same k-points, another state, with a net moment of 2.0 μB per formula unit, has a gap that is 0.17 eV narrower."]}, "run_times": {"this_property": ["HSE06 single point with band energies (24 atoms, 12 k-points, bands at 8 k-points, spin-polarised): 2.0 min on 32 vCPUs (Intel Xeon).", "r²SCAN+U+rVV10 single point with independent-particle optics (24 atoms, 48 k-points, 253 bands, k·p interpolation between the k-points, spin-polarised): 4.2 min on 16 vCPUs (Intel Xeon).", "r²SCAN+U+rVV10 single point with independent-particle optics (24 atoms, 48 k-points, 1 k-point for the optics, 50 empty bands, spin-polarised): 3.2 min on 16 vCPUs (Intel Xeon).", "Together these used 3.1 vCPU-hours."]}}